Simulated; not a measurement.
{"formula": "BaCu2Te2", "space_group": "I4/mmm", "property": "electric field gradients and quadrupole couplings", "method": {"name": "r²SCAN+rVV10", "program": "dft", "known_error": "In our tests on 74 crystals, 83 quadrupole couplings of various elements lay typically 10% from the measured ones, and within 25% four times in five, though small ones can be far off."}, "notes": ["The gradients are for atoms at rest. Vzz is the tensor's principal value of largest size. A coupling is the size of eQVzz/h, for the isotope's tabulated quadrupole moment Q (Stone, IAEA, INDC(NDS)-0833, 2021).", "Spin–orbit coupling is left out, which can move the gradients at and beside Te. In our tests it moved some heavy elements' by next to nothing, and Bi's in Bi₂Se₃ by over half.", "The remaining notes are on the crystal's structure and ground state.", "The ground state's two gaps alone don't show whether spin–orbit coupling has inverted the bands.", "r²SCAN+rVV10 puts Cu's and Ag's filled d levels too high, so such a compound's gap is typically 0.6 to 1.1 eV too narrow, and can close.", "With spin–orbit coupling a gap in r²SCAN+rVV10 is usually too narrow, unless the bands are inverted, so it needn't be nearer the real one than the gap without."], "caution": "The crystal's structure or ground state is in some doubt; see the notes after the results.", "values": {"sites": {"Ba": {"Vzz_1e21_V_per_m2": -1.11, "asymmetry": 0.0, "isotope": "137Ba", "quadrupole_coupling_size_MHz": 6.32, "highest_NQR_line_MHz": 3.16}, "Cu": {"Vzz_1e21_V_per_m2": -0.08, "asymmetry": 0.0, "Vzz_axis": "along c", "isotope": "63Cu", "quadrupole_coupling_size_MHz": 0.424, "highest_NQR_line_MHz": 0.212}, "Te": {"Vzz_1e21_V_per_m2": 0.85, "asymmetry": 0.0}}}, "structure": {"cell": {"a": 4.248, "c": 14.054}, "sites": [["Ba", "2a", 0, 0, 0], ["Cu", "4d", 0, 0.5, 0.25], ["Te", "4e", 0, 0, 0.3623]], "relaxed_in": "r²SCAN+rVV10", "starting_structure": "a calculated one from the Open Quantum Materials Database"}, "ground_state": {"method": "r²SCAN+rVV10", "program": "dft", "energy_above_hull_meV_per_atom": 66, "magnetic_order": "none"}, "notes_on_the_results": {"notes": ["By Löwdin's projections, Cu's d orbitals hold 9.86 electrons, and dxy + dx²−y² − (dxz + dyz)/2 − dz² is 0.00, with z along the axis of Vzz. These counts move charge from anions to cations, so they compare only between sites with like neighbours, and to about 0.03 electron. A positive imbalance makes Vzz more positive, but uneven p orbitals, which aren't counted, often outweigh it.", "The remaining notes are on the crystal's structure and ground state.", "Another structure of this formula, one from the Materials Project in space group Pnma, lies 49 meV per atom below the crystal."]}, "run_times": {"this_property": ["r²SCAN+rVV10 single point with electric field gradients (5 atoms, 288 k-points): 9 s on 4 vCPUs (AMD EPYC).", "r²SCAN+rVV10 single point (5 atoms, 288 k-points): 11 s on 4 vCPUs (AMD EPYC).", "Together these used 80 vCPU-seconds."]}}